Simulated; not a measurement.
{"formula": "TiCoIr6", "space_group": "P4/mmm", "property": "Bader charges", "method": {"name": "r²SCAN, with Bader's analysis of the density", "program": "our DFT code", "known_error": "In our tests on over 100 crystals, our DFT code's and VASP's mean charges of an element differed by 0.01 e in the median, and by about 0.3 e at most, in perchlorates, where our DFT code's match a calculation with all the electrons."}, "notes": ["A Bader charge is not an oxidation state: in a salt it's usually smaller, and in an alloy it also counts how the atoms share the space.", "Our own script averages the atoms' charges, and gives any maximum of the density on a bond between two like atoms of a non-metal or metalloid to those atoms.", "Electrons between the atoms, as in an electride, count as an atom's unless the density has a maximum there.", "The values leave out spin–orbit coupling.", "The remaining notes are on the crystal's structure and ground state.", "r²SCAN puts the magnetic metals Cr, Fe and Co too low in energy beside many of their compounds, so one that has been made can seem unstable, most of all where that element is among its competing phases.", "r²SCAN can give a metal moments that are too large, or that the real one lacks, and can choose the wrong order."], "structure": {"cell": {"a": 5.401, "c": 3.825}, "sites": [["Ti", "1a", 0, 0, 0], ["Co", "1c", 0.5, 0.5, 0], ["Ir", "2f", 0, 0.5, 0], ["Ir", "4k", 0.2547, 0.2547, 0.5]], "relaxed_in": "r²SCAN", "starting_structure": "a calculated one from the Alexandria database"}, "values": {"mean_charges_e": {"Ti": 1.63, "Co": 0.66, "Ir": -0.38}, "mean_basin_volumes_Å3": {"Ti": 8.2, "Co": 9.3, "Ir": 15.7}}, "ground_state": {"method": "r²SCAN", "program": "our DFT code", "energy_above_hull_meV_per_atom": 53, "magnetic_order": "antiferromagnetic"}, "run_times": {"this_property": ["Our DFT code, r²SCAN single point with Bader charges (16 atoms, 8×8×8 k-mesh, spin-polarised): 29 s on 16 vCPUs (AMD EPYC)."]}}